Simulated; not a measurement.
{"property": "adsorption energy", "adsorbate": "Ta(NtBu)(NEt2)3", "adsorbate_name": "(tert-butylimido)tris(diethylamido)tantalum", "adsorbate_formula": "C16H39N4Ta", "surface": "bare wurtzite ZnO(10-10)", "series": ["Adsorption of compounds of Ta on bare wurtzite ZnO(10-10), changing the ligands", "Adsorption of Ta(NtBu)(NEt2)3 on the bare nonpolar faces of hexagonal semiconductors, changing the compound", "Adsorption of Ta(NtBu)(NEt2)3 on bare oxides, changing the oxide"], "definition": "The energy of the slab with one adsorbate, less those of the relaxed clean slab and the free adsorbate, so that a negative one means binding. It has no zero-point, thermal or spin–orbit term.", "method": "Plane-wave PAW DFT, with a dipole correction and Gaussian smearing of 0.01 eV, extrapolated to none. r²SCAN+rVV10 relaxed the slabs at a cutoff of 570 eV with the Γ point. rev-vdW-DF2, RPBE-D3, HSE06-D3 and ωB97M-V are self-consistent single points on those structures, at 510 eV (570 for ωB97M-V). D3 is the dftd3 library's, with zero damping for RPBE and Becke–Johnson damping for HSE06. The free adsorbate is in a box, at Γ, relaxed from a conformer that the learned potential OrbMol chose. The DFT code's cutoffs are the middle of a smooth edge, and its single points have its search for lower electronic states. The slab's runs have no spin, and that with the adsorbate was tested for a magnetic state.", "slab": "The slab was cut from the bulk crystal, with 4 bilayers, of which the lowest 2 are held. Its back is bare and relaxed. Its pattern was then repeated in a wider cell. Its cell has 88 Zn and 88 O, and one adsorbate on one side, which is 0.54 per nm².", "search": "The learned potential PET-MAD with D3 and another learned potential proposed poses from 240 starts and 48 further moves. DFT took a few steps in 10 trials, and went on to relax 3. The search was for the whole molecule, and didn't look for its reactions, whose products may lie much lower. Starts were put in contact, so a barrier may lie between the gas and a structure here.", "known_errors": "Against 25 measured energies of small molecules on bare MgO, TiO₂ and ZnO, r²SCAN+rVV10 passed our check. It missed them by 0.12 eV on average (20% of their mean), always binding too strongly, and changes between like cases by 0.08 eV (23%). The other methods' errors in the energies were 9% in rev-vdW-DF2, 17% in RPBE-D3, 24% in HSE06-D3 and 19% in ωB97M-V. None of those adsorbates had Ta, so this case counts as unchecked. In 76 adsorptions of molecules on silicon and, less often, its oxide and nitride, mostly weak ones, the mean differences from our values corrected to CCSD(T) were 8% (0.05 eV) for r²SCAN+rVV10, 10% for rev-vdW-DF2, 12% for ωB97M-V, 15% for RPBE-D3 and 17% for HSE06-D3. In 70 random cases, two searches that were at least as thorough as this one differed by over 0.05 eV in five (by up to 1.2 eV, or about 50%), and in a sixth only one of them found a minimum with the molecule whole. So a lower structure is missed in a few per cent or more. In 25 cases, 1.3 to 2 times the area moved the energy by 0.02 eV on average (1%), and 0.19 at most. In 27 cases on nine crystalline faces, a slab half as thick again moved it by 0.01 eV on average (1%) and 0.08 at most, but on rutile TiO₂(110) the thickness moved it by up to 0.3 eV (12%).", "notes": ["Relaxed again without the slab, the molecule ended 0.01 eV below its first form in r²SCAN+rVV10, and the energies count from that lower one, which needn't be the lower in the other functionals."], "adsorption_energy_eV": {"r²SCAN+rVV10": -3.17, "rev-vdW-DF2": -2.46, "RPBE-D3": -3.09, "HSE06-D3": -3.17, "ωB97M-V": -3.35}, "agreement": "The 5 functionals agree on the sign. They span 0.89 eV, or 28% of r²SCAN+rVV10's value.", "log10_of_the_desorption_rate_per_s": {"about": "Only an estimate, which takes the binding energy for the barrier. Its prefactor of 1e16 per second is assumed, and could be off by two or three powers of ten. Each 0.1 eV of error in the energy is about another, and r²SCAN+rVV10 mostly binds too strongly, so the true rate is probably higher, and may lie outside the range. A reaction may come first.", "150 °C": {"r²SCAN+rVV10": -22, "range_over_the_functionals": [-24, -13]}, "300 °C": {"r²SCAN+rVV10": -12, "range_over_the_functionals": [-13, -6]}}, "in_r²SCAN+rVV10": {"geometry": {"about": "A bond here is a distance within 0.4 Å of the sum of two covalent radii, or 0.3 Å with H.", "binding": "Its Ta is bonded to 1 O of the surface; 2 of its N are each bonded to 1 Zn of the surface.", "bonds_to_the_surface": {"adsorbate Ta (which had bonds to 4 N) to surface O (which had bonds to 3 Zn)": {"ang": [2.11], "bond_index_ICOBI": [0.57]}, "adsorbate N (which had bonds to 2 C and 1 Ta) to surface Zn (which had bonds to 3 O)": {"ang": [1.99, 2.07], "bond_index_ICOBI": [0.31, 0.27]}}, "height_of_its_lowest_N_over_the_outermost_O_ang": 1.97, "its_most_changed_bonds_free_and_adsorbed_ang": {"Ta–N": [[1.997, 2.318], [1.998, 2.292], [1.997, 1.989], [1.776, 1.773]], "C–N": [[1.459, 1.498], [1.459, 1.49], [1.459, 1.489], [1.457, 1.484]]}, "largest_move_in_the_slab_but_for_H_ang": {"Zn": 0.5}, "shortest_distance_to_its_periodic_images_ang": 5.02}, "parts_of_the_energy_eV": {"straining_the_slab": 1.07, "straining_the_adsorbate": 3.26, "between_its_periodic_images_without_the_slab": -0.02, "joining_the_two_in_those_shapes": -7.48}, "rVV10's_term_within_the_whole_eV": -1.32, "bader_charges_e": {"net_on_the_adsorbate's_atoms": 0.23, "at_its_closest_bonds_before_and_after": {"adsorbate Ta (which had bonds to 4 N)": [2.5, 2.57], "surface O (which had bonds to 3 Zn)": [-1.24, -1.33], "adsorbate N (which had bonds to 2 C and 1 Ta)": [-1.25, -1.2], "surface Zn (which had bonds to 3 O)": [1.24, 1.25]}}, "dipole_of_the_free_adsorbate_debye": 1.68, "shift_of_the_vacuum_level_on_adsorption_eV": -0.91, "other_relaxed_structures": [{"binding": "Its Ta is bonded to 2 O of the surface; 2 of its N are each bonded to 1 Zn of the surface.", "closest_bonds": ["adsorbate Ta (which had bonds to 4 N) to surface O (which had bonds to 3 Zn), 2.25 Å", "adsorbate N (which had bonds to 2 C and 1 Ta) to surface Zn (which had bonds to 3 O), 1.99 Å"], "energy_from_the_same_zero_eV": -3.05}, {"binding": "2 of its N are each bonded to 1 Zn of the surface.", "closest_bonds": ["adsorbate N (which had bonds to 2 C and 1 Ta) to surface Zn (which had bonds to 3 O), 2.14 Å", "adsorbate N (which had bonds to 2 C and 1 Ta) to surface Zn (which had bonds to 3 O), 2.15 Å"], "energy_from_the_same_zero_eV": -2.41}], "structure": {"about": "In Å, from the slab's nearest atom, with z along the outward normal.", "cell_ang": [[14.2, 0.0, 0.0], [-4.99, 12.984, 0.0], [0.0, 0.0, 33.0]], "adsorbate": ["Ta -1.74 -1.31 2.31", "C -1.04 -3.85 5.29", "C -0.06 -3.21 4.29", "C 0.92 -2.35 5.11", "C 0.73 -4.32 3.58", "N -0.79 -2.38 3.36", "H -1.62 -3.07 5.80", "H -0.49 -4.42 6.04", "H -1.73 -4.52 4.79", "H 1.38 -2.97 5.88", "H 0.40 -1.53 5.59", "H 1.71 -1.95 4.48", "H 1.39 -3.92 2.82", "H 0.07 -5.03 3.09", "H 1.34 -4.87 4.31", "C -3.50 -0.59 6.00", "C -2.40 -0.07 5.09", "N -2.66 -0.15 3.65", "C -3.71 0.76 3.17", "C -3.65 2.22 3.62", "H -3.66 -1.66 5.87", "H -4.45 -0.07 5.83", "H -3.21 -0.41 7.04", "H -1.48 -0.63 5.28", "H -2.20 0.97 5.36", "H -4.69 0.37 3.46", "H -3.70 0.75 2.07", "H -3.80 2.32 4.70", "H -4.46 2.76 3.12", "H -2.71 2.70 3.36", "C -0.21 2.26 3.55", "C -0.42 1.68 2.15", "N -0.05 0.24 1.97", "C 1.28 0.05 2.59", "C 2.05 -1.17 2.11", "H -0.62 3.27 3.58", "H 0.85 2.34 3.78", "H -0.69 1.66 4.32", "H 0.17 2.30 1.47", "H -1.48 1.79 1.87", "H 1.89 0.94 2.37", "H 1.17 0.00 3.68", "H 2.60 -0.92 1.19", "H 2.82 -1.45 2.83", "H 1.38 -2.02 1.98", "C -2.58 -4.97 2.32", "C -3.56 -3.92 2.79", "N -3.53 -2.69 1.94", "C -4.88 -2.05 2.05", "C -5.50 -1.95 3.44", "H -2.37 -5.70 3.11", "H -1.63 -4.52 2.02", "H -3.02 -5.54 1.50", "H -3.39 -3.65 3.83", "H -4.56 -4.36 2.72", "H -4.82 -1.05 1.61", "H -5.60 -2.64 1.46", "H -6.39 -1.31 3.39", "H -5.83 -2.93 3.80", "H -4.81 -1.54 4.16"], "nearest_atoms_of_the_slab": ["Zn 0.00 0.00 0.00", "Zn -3.77 -3.47 0.05", "O -1.54 -1.37 0.22", "O -3.61 1.00 -0.03", "Zn 2.05 -2.43 -0.35", "Zn -1.75 -5.97 -0.41", "O -3.05 -7.25 -0.09", "Zn -6.12 -1.32 -0.44", "O 4.50 -0.16 -0.07", "O -7.48 -2.53 -0.09", "Zn -2.29 2.27 -0.41", "O 1.48 -0.72 -1.03", "Zn 0.77 2.95 -0.90", "Zn 2.95 0.60 -0.91", "O 2.33 2.20 -0.05", "O -5.16 -4.79 -0.05", "O 0.71 -3.67 -0.01", "O 0.13 4.54 -0.05", "O -0.63 1.56 -1.02", "O -4.41 -1.91 -1.05", "O -2.25 -4.23 -1.00", "Zn -4.60 -6.40 -0.86", "Zn -6.73 -4.12 -0.86", "Zn -3.00 -0.59 -0.92", "O 3.73 -3.08 -1.00", "Zn -0.82 -2.91 -0.85", "Zn 5.18 -1.76 -0.88", "Zn -5.18 1.76 -0.85"]}}, "orbital_levels_from_the_vacuum_eV": {"about": "A thin slab's edges differ from a thick crystal's, and may be those of either face. An empty level within 1.2 eV of the vacuum is left out.", "r²SCAN+rVV10": {"clean_slab_over_the_whole_zone": {"highest_filled": -5.9, "lowest_empty": -4.64}, "free_adsorbate": {"highest_filled": -4.66}, "with_the_adsorbate_on_the_mesh": {"highest_filled": -5.0, "lowest_empty": -3.71, "shares_of_those_on_the_adsorbate": [0.78, 0.02]}}, "HSE06": {"clean_slab_over_the_whole_zone": {"highest_filled": -6.7, "lowest_empty": -4.16}, "free_adsorbate": {"highest_filled": -5.27}, "with_the_adsorbate_on_the_mesh": {"highest_filled": -5.62, "lowest_empty": -3.31, "shares_of_those_on_the_adsorbate": [0.85, 0.02]}}}, "runs_below": "They are those on the slab with its adsorbate, and any that ran out of memory. The references' had like inputs, and are left out with their warnings. The first steps were stopped after six on purpose, which the DFT code can call a failure.", "run_times": ["relaxations with a learned potential, and not DFT (236 atoms): 73 s on one shared H100.", "search for poses with the learned potential PET-MAD-S 1.6.0 and D3 (236 atoms): 3,544 s on 16 vCPUs (Intel Xeon).", "r²SCAN+rVV10 first steps from several poses in the DFT code, 3 runs (236 atoms): 472 to 2,230 s each on 8 vCPUs (AMD EPYC, Intel Xeon).", "r²SCAN+rVV10 relaxation, 3 runs (236 atoms): 411 to 899 s each on 8 vCPUs (AMD EPYC, Intel Xeon).", "r²SCAN+rVV10 single point, 3 runs (236 atoms): 463 to 824 s each on 16 vCPUs (AMD EPYC, Intel Xeon).", "rev-vdW-DF2 and RPBE single points (236 atoms): 202 s on 8 vCPUs (AMD EPYC).", "HSE06 single point (236 atoms): 626 s on 16 vCPUs (Intel Xeon).", "ωB97M-V single point (236 atoms): 5,962 s on 16 vCPUs (Intel Xeon).", "run in the DFT code that needed more memory: 137 s on 8 vCPUs (AMD EPYC)."]}